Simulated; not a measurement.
{"formula": "PrMgSi2", "space_group": "I4_1/amd", "property": "Bader charges", "method": {"name": "r²SCAN, with Bader's analysis of the density", "program": "our DFT code", "known_error": "In our tests on ten compounds of lanthanides with 4f in the core, our DFT code's charge on the lanthanide was 0.03 to 0.08 e higher than VASP's, and no other element's differed by more."}, "notes": ["Sites are numbered by element in the order of the structure's list, and are given only where an element's atoms differ by 0.05 e or more.", "A Bader charge is not an oxidation state: in a salt it's usually smaller, and in an alloy it also counts how the atoms share the space.", "Our own script averages the atoms' charges, and gives any maximum of the density on a bond between two like atoms of a non-metal or metalloid to those atoms.", "Electrons between the atoms, as in an electride, count as an atom's unless the density has a maximum there.", "The remaining notes are on the crystal's structure and ground state.", "Pr is calculated as trivalent, with its 4f electrons held in the core, so their moment and levels are left out. Its PAW file is pslibrary's, regenerated with an added f projector that was set by agreement with VASP."], "structure": {"origin_choice": 2, "cell": {"a": 4.289, "c": 36.731}, "sites": [["Pr", "8e", 0, 0.25, 0.2977], ["Mg", "8e", 0, 0.25, 0.1249], ["Si", "8e", 0, 0.25, 0.7641], ["Si", "8e", 0, 0.25, 0.8272]], "relaxed_in": "r²SCAN", "starting_structure": "a calculated one from the Materials Project"}, "values": {"mean_charges_e": {"Pr": 1.42, "Mg": 1.38, "Si": -1.4}, "charges_of_unlike_sites_e": {"Si1": -0.8, "Si2": -2.0}, "mean_basin_volumes_Å3": {"Pr": 21.8, "Mg": 8.2, "Si": 27.2}}, "ground_state": {"method": "r²SCAN", "program": "our DFT code", "energy_above_hull_meV_per_atom": 0, "magnetic_order_without_4f_moments": "none"}, "run_times": {"this_property": ["Our DFT code, r²SCAN single point with Bader charges (16 atoms, 256 k-points): 59 s on 4 vCPUs (AMD EPYC)."]}}